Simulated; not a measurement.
{"property": "migration barrier, by several methods", "host": "SiO2", "host_structure": "α-quartz", "defect": "interstitial B", "charge": -1, "unpaired_electrons": 0, "definition": "The highest point of the lowest path that was found on which the guest can travel without end in at least one direction, counted from the defect's lowest form (a form is a relaxed local minimum), at a fixed charge and spin. As for diffusion in equilibrium, the path needn't pass through that form, though a guest that starts there has to get out of it first. The guest may take a host atom's site while that atom stays beside it (within 3.3 Å for the lowest form, unless the path has a lower one, and about 4.7 Å on the way, or 0.3 Å more in the larger cell). It leaves out the energy to form the defect, and any trapping at others. That path is r²SCAN's, for travel in all three dimensions. A rough first look in r²SCAN tried the charges +3, +1 and −1. This one was taken as the lowest of those over part of the gap. It needn't be the stable one at a given Fermi level.", "in_every_method": "The structures are r²SCAN's, in fixed supercells on the host's r²SCAN lattice, and the other methods' values are at those. A method shares the doubts of those that it builds on. There is no zero-point, thermal or spin–orbit term, and the two functionals have no added dispersion term. The values are for supercells with no spin polarisation, and a state with opposite moments on two parts of the defect can be lower. A charged cell has a uniform background, and no correction, which would nearly cancel in a barrier.", "check_against_measurements": "The only measured barriers of interstitials in oxides were of H, Li and He in TiO₂, SnO₂ and In₂O₃. The methods agreed far better with each other than with those. The search can miss a lower form or path, which no later method would mend, and a measured barrier can include trapping or be along a harder direction.", "methods": [{"method": "r²SCAN", "program": "dft", "how": "Plane-wave PAW DFT, on the host's r²SCAN lattice, with the supercell fixed and all atoms free. Forms were relaxed from many starts and joined by climbing-image elastic bands, in r²SCAN at 420 eV, in 72 sites with one mean-value k-point. The search then went on from its low forms and hops in 243 sites with the Γ point. In all it took 229 relaxations and 207 bands in r²SCAN. r²SCAN's barrier is from single points on the deciding structures, at 520 eV with one mean-value k-point. Those runs were made earlier, and aren't among the times below.", "known_error": "It missed 5 measured barriers in oxides by 0.42 eV on average (at worst 1.16 too low).", "doubts": ["Some of these results are doubtful; see the notes after them."], "barrier_eV": 2.51, "notes_on_the_results": {"doubts": ["The r²SCAN search in the smaller supercell gave a path whose top lies 0.4 eV above this path's highest saddle in that same cell. The larger one's search is lighter, so a still lower path is likelier than usual."]}}, {"method": "HSE06", "program": "dft", "how": "r²SCAN's value, plus the change from r²SCAN to HSE06 in self-consistent single points, in 72 sites at 520 eV with one mean-value k-point.", "known_error": "It missed 5 measured barriers in oxides by 0.44 eV on average (at worst 1.17 too low).", "barrier_eV": 2.54}, {"method": "RPA+ on r²SCAN's orbitals", "program": "dft", "how": "r²SCAN's value, plus the change from r²SCAN to exact exchange with random-phase correlation and a local short-range correction, evaluated once on r²SCAN's orbitals. That is for the whole cell of 72 sites at 500 eV, without the cores' correlation, at the one k-point (½, ½, 0).", "known_error": "It missed 5 measured barriers in oxides by 0.47 eV on average (at worst 1.16 too low). Another k-point moved its change by up to 0.24 eV in a test with a small gap, and by 0.03 or less in four others.", "barrier_eV": 2.49, "each_run_with_its_scf": ["6.3 minutes on 32 vCPUs, with 14 GiB", "7.2 minutes on 32 vCPUs, with 14 GiB"]}, {"method": "RPA+ on HSE06's orbitals", "program": "dft", "how": "HSE06's value, plus the change from HSE06 to exact exchange with random-phase correlation and a local short-range correction, evaluated once on HSE06's orbitals. That is for the whole cell of 72 sites at 500 eV, without the cores' correlation, at the one k-point (½, ½, 0).", "known_error": "It missed 5 measured barriers in oxides by 0.47 eV on average (at worst 1.16 too low). Other k-points moved its change by up to 0.05 eV in five hops in Si and Ge.", "barrier_eV": 2.5, "each_run_with_its_scf": ["7.1 minutes on 32 vCPUs, with 17 GiB", "8.0 minutes on 32 vCPUs, with 17 GiB"]}, {"method": "CCSD(T) embedded in RPA+", "program": "dft", "how": "The value in RPA+ on HSE06's orbitals, plus the change when coupled cluster with singles, doubles and perturbative triples replaces it for 60 electrons on and around 1 B, 7 O and 4 Si, in the same cell and at the same k-point. It keeps about 8 to 11 virtual natural orbitals for each occupied one, with an MP2 correction for more. The rest of the crystal stays in RPA+.", "known_error": "It missed 5 measured barriers in oxides by 0.46 eV on average (at worst 1.13 too low). A larger region or more virtual orbitals moved it by up to 0.03 eV in five simple closed-shell hops.", "barrier_eV": 2.49, "each_run_with_its_scf_and_rpa": ["25.9 minutes on 32 vCPUs, with 41 GiB", "28.2 minutes on 32 vCPUs, with 41 GiB"]}], "warnings_in_those_runs": {"correlation_precision": "With these settings, the correlated method runs partly below double precision."}, "structures": {"about": "r²SCAN's places in the smaller cell, in Å, of the atoms near the change, at the minimum and then at the saddle, where like atoms are paired by nearness. The saddle needn't lie beside the minimum, so the arrows needn't show a single hop, and an atom's periodic image may be nearer to the guest than the place that is shown. A star marks CCSD(T)'s region.", "unit_cell_ang": [[4.921, 0.0, 0.0], [-2.46, 4.262, 0.0], [0.0, 0.0, 5.416]], "supercell_ang": [[9.842, 0.0, 0.0], [-4.921, 8.523, 0.0], [0.0, 0.0, 10.833]], "atoms": ["B* 0.00 0.00 0.00 → 0.44 0.24 -0.38", "O* -0.91 0.00 -0.95 → -0.48 0.15 0.69", "Si* 0.20 1.28 1.50 → 0.09 1.32 1.64", "Si* -2.18 0.76 -1.94 → -2.28 0.88 -2.12", "Si* 1.34 -1.37 -0.36 → 1.38 -1.43 -0.55", "O* -1.10 0.64 -3.19 → -0.90 0.58 -2.89", "O* -3.14 -0.56 -1.62 → -2.73 -0.53 -1.47", "O* -2.25 2.04 -0.87 → -2.13 1.99 -0.96", "O* -0.69 0.75 2.77 → -0.66 0.97 3.04", "O* -0.31 2.74 0.97 → -0.36 2.75 1.03", "Si* 2.65 0.68 -2.13 → 2.57 0.63 -2.01", "O* 2.31 -0.80 -1.56 → 2.46 -0.99 -1.71", "O 1.71 1.42 2.12 → 1.66 1.33 2.05", "O 0.59 -2.71 -0.89 → 0.55 -2.78 -0.96", "O 2.26 -1.73 0.94 → 2.21 -1.77 0.83", "O 2.77 1.74 -0.90 → 2.99 1.66 -0.81", "O -2.63 -1.88 0.68 → -2.67 -1.91 0.77", "Si -3.74 -1.26 -0.33 → -3.62 -1.19 -0.30", "Si -1.26 3.15 -0.29 → -1.19 3.14 -0.31", "O 1.50 1.23 -3.12 → 1.64 1.27 -3.21"]}, "run_times": ["r²SCAN single point, in the DFT code, 2 runs (73 atoms): 8 to 9 s each on 16 vCPUs (AMD EPYC).", "HSE06 single point, in the DFT code, 2 runs (73 atoms): 23 to 28 s each on 16 vCPUs (AMD EPYC).", "RPA+ single point on r²SCAN's orbitals, in the DFT code, 2 runs (73 atoms): 380 to 432 s each on 32 vCPUs (AMD EPYC).", "RPA+ single point on HSE06's orbitals, in the DFT code, 2 runs (73 atoms): 429 to 482 s each on 32 vCPUs (AMD EPYC).", "CCSD(T) within RPA+ single point on HSE06's orbitals, in the DFT code, 2 runs (73 atoms): 1,556 to 1,697 s each on 32 vCPUs (AMD EPYC)."]}